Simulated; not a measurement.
{"formula": "Sc3ZrO", "space_group": "Cm", "property": "surface energy and work function", "of": {"face": "(1 0 0)", "terminations": ["half a plane of O, with Zr at 1.16 Å beneath it as cut", "half a plane of O, with Sc3Zr at 1.34 Å, O at 2.68 Å and Sc at 3.80 Å beneath it as cut"]}, "method": {"name": "r²SCAN on a slab", "program": "dft", "known_error": "In our r²SCAN tests on four faces of Fe and Ni, work functions were 0.25 to 1.0 eV too low, and Fe's mean surface energy matched measurement; other magnets' are untested."}, "notes": ["The slab was started in the crystal's magnetic order, and no other was tried at the face.", "The surface stress is rough: in our test on one face of a metal, it went from 0.8 to 1.9 N/m with the mesh and the thickness.", "The moments are sizes, for each element's outermost atoms, however deep those lie. Each is within a sphere whose radius is about 0.4 of its atom's shortest bond, so a change in that bond at the face changes the value by that alone.", "The cut leaves half of one plane on each side, and a face that ends in a whole plane can have very different values.", "The cut breaks 16.2 Sc–Sc (3.08 to 3.34 Å), 16.2 Sc–Zr (3.15 to 3.33 Å), 6.8 Sc–O (2.19 to 2.25 Å) and 1.4 Zr–O (2.29 Å) bonds per nm², for the two new faces together.", "The slab's two sides differ, so its energy and stress are their means, and any pair of numbers is in the order of the terminations.", "The slab is bare and stoichiometric. A learned potential (PET-OMat) chose its cut and starting positions, from which r²SCAN relaxed it, with its middle held. A reconstruction may have been missed, and no other thickness was tried.", "The remaining notes are on the crystal's structure and ground state.", "r²SCAN can give a metal moments that are too large, or that the real one lacks, and can choose the wrong order."], "structure": {"cell": {"a": 10.369, "b": 6.43, "c": 5.758, "beta": 90.08}, "sites": [["Sc", "2a", 0, 0, 0], ["Sc", "2a", 0.2385, 0, 0.6424], ["Sc", "4b", 0.0004, 0.2483, 0.4583], ["Sc", "4b", 0.2515, 0.2514, 0.1649], ["Zr", "2a", 0.5039, 0, 0.9431], ["Zr", "2a", 0.7605, 0, 0.6494], ["O", "2a", 0.1305, 0, 0.3104], ["O", "2a", 0.8724, 0, 0.3078]], "relaxed_in": "r²SCAN", "starting_structure": "a calculated one from the Alexandria database", "slab": {"atoms": 80, "thickness_A": 10.4, "surface_cell": {"a": 11.52, "b": 12.86, "gamma": 89.9}}}, "values": {"mean_surface_energy_J_per_m2": 1.47, "work_function_eV": [3.84, 3.86], "mean_tensile_surface_stress_averaged_over_directions_N_per_m": 0.2, "outer_atoms_move_out_from_slab_middle_A": [{"O": -0.33}, {"O": -0.21}], "moment_within_spheres_of_topmost_atoms_μB": [{"Zr": {"least": 0.12, "greatest": 0.9}}, {"Zr": 0.9}], "their_moment_within_spheres_in_the_crystal_μB": [{"Zr": 0.17}, {"Zr": 0.52}]}, "ground_state": {"method": "r²SCAN", "program": "dft", "energy_above_hull_meV_per_atom": 34, "magnetic_order": "antiferromagnetic"}, "notes_on_the_results": {"notes": ["Another cut of this face gives 1.46 J/m², as the mean of its two sides."]}, "run_times": {"this_property": ["The learned potential PET-OMat, first guess at the structure, which DFT may not use (20 atoms): 9 s on 4 vCPUs (AMD EPYC).", "The learned potential PET-OMat, screening and relaxations of candidate slabs, 4 runs: from 61 s (at most 96 atoms, 1 face) to 3.0 min (at most 96 atoms, 12 faces) on 16 vCPUs, summing to 6.5 min.", "r²SCAN relaxation in a fixed cell, 5 runs (spin-polarised, cell with vacuum): from 2.7 min (40 atoms, 24 k-points, 5 steps) to 31 min (80 atoms, 12 k-points, 8 steps) on 16 vCPUs, summing to 56 min.", "r²SCAN single point, 8 runs (spin-polarised): from 3.6 min (20 atoms, 90 k-points, cell with vacuum) to 18 min (40 atoms, 45 k-points, cell with vacuum) on 16 vCPUs, summing to 75 min.", "r²SCAN single point (80 atoms, 25 k-points, spin-polarised, cell with vacuum): 16 min on 32 vCPUs (AMD EPYC).", "r²SCAN single point (40 atoms, 270 k-points, spin-polarised): 17 s on one H100 GPU.", "Together these used 45 vCPU-hours and 17 s of an H100.", "These runs were for 5 cuts of its faces together."]}}